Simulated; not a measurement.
{"formula": "Li6UO6", "space_group": "R-3m", "property": "electronic permittivity and Born charges", "method": {"name": "HSE06 perturbation theory, with the ions held, on the structure from r²SCAN", "program": "dft", "known_error": "In our tests of HSE06 on 19 crystals without moments, the electronic permittivity was typically 2% from the measured one, and at worst 35% too low, but no tested crystal had Pa or a heavier actinide."}, "notes": ["The indices and the reflectance, at normal incidence, hold well below the gap and above the vibrations, and the polarisability is by Clausius and Mossotti's relation. A single permittivity is a mean over directions, and the single index and the reflectance follow from the mean electronic permittivity. The principal indices are listed lowest first, and the birefringence is their spread.", "Tensors have x along a and y in the plane of a and b, and a Born tensor is that of the atom at its site's listed position, with a row for each direction of the field.", "The structure's stability wasn't tested in HSE06.", "The values leave out spin–orbit coupling.", "The remaining notes are on the crystal's structure and ground state.", "Where empty 5f levels set the gap, that in r²SCAN can be far narrower than a hybrid functional's, and we haven't tested it against measurement.", "With spin–orbit coupling a gap in r²SCAN is usually too narrow, so it needn't be nearer the real one than the gap without."], "structure": {"cell": {"a": 8.368, "c": 7.353}, "sites": [["Li", "18f", 0.3551, 0, 0], ["U", "3a", 0, 0, 0], ["O", "18h", 0.1241, 0.8759, 0.1456]], "relaxed_in": "r²SCAN", "starting_structure": "a calculated one from the Materials Project"}, "values": {"electronic_permittivity": 2.9, "refractive_index": 1.7, "principal_refractive_indices": [1.661, 1.723, 1.723], "birefringence": 0.062, "reflectance_below_the_gap": 0.068, "electronic_polarisability_Å3_per_formula_unit": 13.8, "electronic_permittivity_tensor": [[2.97, 0, 0], [0, 2.97, 0], [0, 0, 2.76]], "born_charges_e": [{"site": "Li", "mean": 1.02, "tensor": [[1.26, 0, 0], [0, 0.77, 0.42], [0, 0.25, 1.03]]}, {"site": "U", "mean": 4.86, "tensor": [[5.24, 0, 0], [0, 5.24, 0], [0, 0, 4.09]]}, {"site": "O", "mean": -1.83, "tensor": [[-2.15, 0.45, -0.88], [0.45, -1.63, 0.51], [-0.86, 0.49, -1.71]]}]}, "ground_state": {"method": "r²SCAN", "program": "dft", "energy_above_hull_meV_per_atom": 0, "magnetic_order": "none"}, "run_times": {"this_property": ["HSE06 single point (13 atoms, 54 k-points): 30 s on 16 vCPUs (AMD EPYC).", "HSE06 DFPT permittivity and Born charges with their ground state (13 atoms, 54 k-points): 2.5 min on 16 vCPUs (AMD EPYC).", "Together these used 49 vCPU-minutes."]}}